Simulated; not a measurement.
{"title": "COF₂ breaking the Si–O back bond of (*O)₂SiF₂, on α-quartz SiO₂(0001) with 9.7 F per nm²", "sort": "cleavage of a back bond", "process": "chemical etching, by neutral molecules or atoms in a vacuum, with no ions, light or solvent", "equation": "(*O)₂SiF₂ + COF₂(g) → (*O)SiF₃ + *OCOF", "notation": "A star marks an atom that is bound to the rest of the solid, a dot a dangling bond, and (g) one molecule or atom in the gas.", "surface": "α-quartz SiO₂(0001) with 9.7 F per nm².", "molecules": ["COF₂, carbonyl fluoride"], "series": [{"series": "A molecule breaks one of a surface atom's bonds (the proton's relay: none; the surface: α-quartz SiO₂(0001) with 9.7 F per nm²; the site: 1; the bond: to *O (a back bond); the atom's end groups: F₂; the atom's bonds to the solid: 2)", "what_changes": "the etchant", "here": "COF₂"}, {"series": "A molecule breaks one of a surface atom's bonds (the etchant: COF₂; the proton's relay: none; the atom's end groups: F₂; the atom's bonds to the solid: 2; the kind of bond: one to the solid)", "what_changes": "the surface and its site", "here": "α-quartz SiO₂(0001) with 9.7 F per nm²; site 1; (*O)₂SiF₂; bond to *O (a back bond)"}, {"series": "A molecule breaks one of a surface atom's bonds (the etchant: COF₂; the proton's relay: none; the surface: α-quartz SiO₂(0001) with 9.7 F per nm²; the site: 1; the atom's end groups at first: F₂; the kind of bond: one to the solid; the earlier steps' gas: HF)", "what_changes": "the number of earlier steps on that atom", "here": "0, (*O)₂SiF₂, bond to *O (a back bond)"}], "method": {"slab": "The slab was cut from the bulk crystal, with five planes of Si. Its lowest layers are held at the bulk's places, and their cut bonds are capped with OH. Its top was annealed with the learned potential PET-MAD-S 1.6, and r²SCAN+rVV10 then chose among several forms. For this record DFT relaxed all but the 56 held atoms of the slab's 133 (Si₃₅H₁₄O₇₀F₁₄), in a periodic cell of 12.88 by 12.88 Å at 120° (1.44 nm²) that is 25 Å high. The cell's sides and the held atoms' places were set beforehand, with our DFT code, another plane-wave PAW code.", "dft": "Plane-wave PAW DFT in VASP 6.6.1, with a cutoff of 500 eV, the Γ point alone, Gaussian smearing of 0.01 eV and a dipole correction. Each gas is one molecule in a box, at the same cutoff. The PAW datasets are VASP's C_GW_new, F_GW_new, H_GW, O_GW_new and Si, whose projectors are applied in real space on slabs. Structures were converged on r²SCAN+rVV10's own forces, to 0.03 eV/Å unless a doubt says otherwise, by our optimiser, in which a learned potential only chooses the next point. Each energy is then a single point from a fresh start, with its total moment held at a whole number. Where a closed shell on a slab had orbitals that polarise easily, or a narrow gap, a start with opposed moments was tried too, and a triplet if that won, if the gap was narrow or, in r²SCAN+rVV10, if one atom had filled and empty levels close together. A molecule with a small gap was tried at other total moments. Other methods began from r²SCAN+rVV10's moments, and on a slab kept an open shell's total. The lowest state is given, and that search can miss a lower one. The values in HSE06-D3(BJ), rev-vdW-DF2 and RPBE are such single points on r²SCAN+rVV10's structures, and not those methods' own minima or saddles. RPBE has no dispersion term, so can put a state that dispersion binds, as it does a large adsorbed molecule, far too high. Short launches in RPBE start each run, seed its spins, and print the charges of r²SCAN+rVV10's orbitals, which they then hold still. Their energies and forces, of which VASP can warn, aren't used. HSE06's exact exchange is on VASP's coarser grid (PRECFOCK = Fast), which by an estimate puts about 1% of such cases off by 0.02 to 0.05 eV, or over 10% of a small value.", "search": "Paths were searched with the potential PET-MAD (PET-MAD-S 1.6, learned from r²SCAN without spin), with D3(BJ) added. From 2 choices of reacting atoms it relaxed 106 poses with the bonds half made, tried to climb from 12 of them to saddles, and drove the bonds from 10 other starts, and found 10 paths, repeats included. 3 of the lowest paths were then tried in DFT. The record gives one that runs downhill from the gas if there is one, and otherwise the lowest, preferring those without side reactions. Each saddle has a negative curvature in DFT, and was followed down on both sides. A lower path, or another reaction altogether, may exist. Any barrier between the gas and the path's start wasn't searched for in DFT. Beside those counts, a second search from 32 new starts, with another learned potential, offered DFT one further path. The path that is given came from it. The lowest product was also sought by a second search, from new starts.", "clusters": "A value “on a cluster” is the slab's in HSE06-D3(BJ), plus the named method's less HSE06-D3(BJ)'s on CH4F4O3Si2, which is cut from each structure around the reacting atoms, with H on its 4 cut bonds. A gas is its own cluster. Those runs are PySCF's, all-electron and scalar-relativistic (X2C), with density fitting and no counterpoise correction. The functionals are in x2c-TZVPPall with added diffuse functions, and the VV10 and rVV10 terms are evaluated on densities that were converged without them. CCSD(T) is on restricted Hartree–Fock orbitals in x2c-TZVPPall, with a frozen core, and without the empty natural orbitals that MP2 and HSE06 hardly fill. MP2 adds those orbitals and the step to x2c-QZVPPall with diffuse functions, without extrapolating. Whatever the cluster leaves out, such as most of a molecule's binding by dispersion, stays the hybrid's. As a test of the cut, the change from r²SCAN+rVV10 to HSE06-D3(BJ) in the barrier differs by 0.07 eV between cluster and slab, or 3% of that value. In six steps of deposition, ωB97M-V's values on a cluster lay a mean 0.07 eV (6%) from its values on the whole slab in our DFT code, mostly binding more, and 0.19 eV (25%) for one adsorption.", "zero_point_terms": "They are harmonic, from the vibrations of 10 atoms at and around the reacting bonds, with all the others held. DFT's are from central differences of 0.03 Å, which soften the turning of an X–H, so that a free H₂'s or HF's reads up to about 200i cm⁻¹. "}, "known_errors": ["Where 17 saddles from the same search were set against experiments, mostly for small molecules on silicon and metals, r²SCAN+rVV10's energy from the gas was off by 0.38 eV on average (70% of their mean size), and too low in 16. Against seven measured activation energies of eliminations from silanes, halodisilanes and germanes in the gas, r²SCAN+rVV10 with zero-point terms was off by 0.18 eV on average (8%), and missed our mark on the changes between like reactions (0.28 eV off, or about 100% of their mean size). On those molecules ωB97M-V (7%) and CCSD(T) (5%) met our marks. The highest step of one atom's removal didn't predict the measured activation energies of eight whole etches of Si and SiO₂, and missed our mark. Three of those, all by halogens or their atoms, had a stage for which no path to a stable product was found, and the other five were off by 0.8 eV on average (about 80%). These checks, and any counts of repeated searches, are from calculations in our DFT code, another code. The quickest 26 of 28 steps that were searched afresh in both codes had the same sort of outcome, though in one a search found only a part of the path. Their r²SCAN+rVV10 barriers and other energies differed by a mean 0.018 eV (under 2%), and by at most 0.05 eV but for two reaction energies (0.13 and 0.28 eV), whose searches probably found different products. The other 2 weren't compared.", "In a random 44 steps with a whole barrier, a harder search from another seed moved that by a mean 0.04 eV (3%), and lowered no highest saddle by over 0.05 eV, but in two it found only a barrier 0.3 or 0.5 eV (5 or 48%) higher. Of eight with a partial or stray path, it lowered one by 1.05 eV (75% of those barriers' mean). Of 11 with no barrier, it gave a saddle in one. ", "Energies are electronic ones, extrapolated to no smearing, with no zero-point, thermal or entropy terms and no spin–orbit coupling. They hold for this slab and coverage, and the slab's size wasn't varied for this case."], "reacting_bonds": {"mechanism_searched": "The reacting Si atom gains F, and the O atom from which it parts gains COF.", "site_and_mechanism": "directly", "bonds_to_form": ["Si85–F136", "O77–C134"], "bonds_to_break": ["F136–C134", "Si85–O77"]}, "outcome": "Two saddles were found on the path.", "values": [{"quantity": "barrier", "definition": "The energy of saddle 1 less that of the path's start. It's the path's largest rise from a minimum to a later saddle.", "eV": {"r²SCAN+rVV10": 2.14, "CCSD(T) on a cluster": 2.54, "HSE06-D3(BJ)": 2.38, "rev-vdW-DF2": 2.24, "RPBE": 2.94, "ωB97M-V on a cluster": 2.36}, "agreement": "The slab's 3 methods with dispersion span 0.24 eV, or 11% of r²SCAN+rVV10's value.", "zero_point_term_to_add_eV": {"r²SCAN+rVV10": 0.01}}, {"quantity": "saddle's energy from the gas", "definition": "The energy of saddle 1 less that of the reactants apart. It's negative where the saddle lies below the gas's level.", "eV": {"r²SCAN+rVV10": 1.85, "CCSD(T) on a cluster": 2.32, "HSE06-D3(BJ)": 2.17, "rev-vdW-DF2": 2.04, "RPBE": 3.05, "ωB97M-V on a cluster": 2.14}, "agreement": "The slab's 3 methods with dispersion agree on the sign, and span 0.32 eV, or 17% of r²SCAN+rVV10's value. RPBE, without dispersion, has the same sign as r²SCAN+rVV10.", "zero_point_term_to_add_eV": {"r²SCAN+rVV10": 0.03}}, {"quantity": "reverse barrier", "definition": "The energy of saddle 1 less that of the path's end. It's the largest such rise on the way back from the path's end.", "eV": {"r²SCAN+rVV10": 1.4, "CCSD(T) on a cluster": 1.68, "HSE06-D3(BJ)": 1.44, "rev-vdW-DF2": 1.35, "RPBE": 1.57, "ωB97M-V on a cluster": 1.48}, "agreement": "The slab's 3 methods with dispersion span 0.09 eV, or 6% of r²SCAN+rVV10's value.", "zero_point_term_to_add_eV": {"r²SCAN+rVV10": -0.02}}, {"quantity": "largest rise", "definition": "Each method's own largest rise from one state to a later one, between the reactants and the products, among the states that it calculated. In r²SCAN+rVV10 it's from the path's start to saddle 1.", "eV": {"r²SCAN+rVV10": 2.14, "CCSD(T) on a cluster": 2.54, "HSE06-D3(BJ)": 2.38, "rev-vdW-DF2": 2.24, "RPBE": 3.05, "ωB97M-V on a cluster": 2.36}, "agreement": "The slab's 3 methods with dispersion span 0.24 eV, or 11% of r²SCAN+rVV10's value.", "zero_point_term_to_add_eV": {"r²SCAN+rVV10": 0.01}}, {"quantity": "adsorption energy", "definition": "The energy of the path's start less that of the reactants apart. It's negative where the gas binds, before it reacts. Only places near the reacting sites were searched.", "eV": {"r²SCAN+rVV10": -0.3, "CCSD(T) on a cluster": -0.22, "HSE06-D3(BJ)": -0.21, "rev-vdW-DF2": -0.21, "RPBE": 0.11, "ωB97M-V on a cluster": -0.22}, "agreement": "The slab's 3 methods with dispersion agree on the sign, and span 0.09 eV, or 30% of r²SCAN+rVV10's value. RPBE, without dispersion, has the opposite sign to r²SCAN+rVV10.", "zero_point_term_to_add_eV": {"r²SCAN+rVV10": 0.02}}, {"quantity": "reaction energy", "definition": "The energy of the path's end less that of the reactants apart. It's negative where the step releases energy. The product is the minimum in which this path ends, and may not be the lowest.", "eV": {"r²SCAN+rVV10": 0.45, "CCSD(T) on a cluster": 0.64, "HSE06-D3(BJ)": 0.73, "rev-vdW-DF2": 0.68, "RPBE": 1.49, "ωB97M-V on a cluster": 0.66}, "agreement": "The slab's 3 methods with dispersion agree on the sign, and span 0.28 eV, or 62% of r²SCAN+rVV10's value. RPBE, without dispersion, has the same sign as r²SCAN+rVV10.", "zero_point_term_to_add_eV": {"r²SCAN+rVV10": 0.05}}, {"quantity": "reaction energy to the lowest product found", "definition": "The same equation's energy, to the lowest product of a separate search over sites and conformers, which a learned potential proposed and DFT relaxed. No path to that product was calculated. This case's series take this value. Its route or site: directly. In it O78 is bonded to C134 and Si66; Si85 is bonded to F133, F136, F120 and O77; C134 is bonded to O135, O78 and F137; F136 is bonded to Si85.", "eV": {"r²SCAN+rVV10": 0.29, "HSE06-D3(BJ)": 0.61, "rev-vdW-DF2": 0.53, "RPBE": 1.45}, "agreement": "The slab's 3 methods with dispersion agree on the sign, and span 0.32 eV, or 110% of r²SCAN+rVV10's value. RPBE, without dispersion, has the same sign as r²SCAN+rVV10."}], "rate_constants": {"about": "log₁₀ of rates in s⁻¹ over one saddle at one site, by harmonic transition-state theory. Each takes its method's energies, and r²SCAN+rVV10's quantum vibrations of the atoms that the zero-point terms cover, with those under 50 cm⁻¹ raised to that. The spread is that of the methods with dispersion. It isn't the whole error, since tunnelling, other paths, anharmonic motion and the other atoms' entropy are left out. None is given where a barrier is too low for the theory, or from a molecule that the method binds by under 3kT. They haven't been checked against measurements, and aren't rates of growth or etching.", "tables": [{"of": "From the gas over saddle 1. It's for a free site and an ideal gas at 1 Torr, and holds while adsorbed molecules mostly desorb again. None is given where they would mostly fill the site.", "rates": [{"celsius": 25, "log10_per_second": {"r²SCAN+rVV10": -31.9, "CCSD(T) on a cluster": -39.9, "HSE06-D3(BJ)": -37.3, "rev-vdW-DF2": -35.1, "RPBE": -52.3, "ωB97M-V on a cluster": -36.9}, "spread_in_decades": 8.0}, {"celsius": 250, "log10_per_second": {"r²SCAN+rVV10": -18.1, "CCSD(T) on a cluster": -22.7, "HSE06-D3(BJ)": -21.2, "rev-vdW-DF2": -20.0, "RPBE": -29.7, "ωB97M-V on a cluster": -21.0}, "spread_in_decades": 4.6}, {"celsius": 600, "log10_per_second": {"r²SCAN+rVV10": -10.6, "CCSD(T) on a cluster": -13.3, "HSE06-D3(BJ)": -12.5, "rev-vdW-DF2": -11.7, "RPBE": -17.6, "ωB97M-V on a cluster": -12.3}, "spread_in_decades": 2.7}]}, {"of": "From the path's start over saddle 1. The molecule can desorb instead, so this doesn't rank gases by how readily they react.", "rates": [{"celsius": 25, "log10_per_second": {"r²SCAN+rVV10": -25.5, "CCSD(T) on a cluster": -32.3, "HSE06-D3(BJ)": -29.6, "rev-vdW-DF2": -27.3, "RPBE": null, "ωB97M-V on a cluster": -29.3}, "spread_in_decades": 6.8}, {"celsius": 250, "log10_per_second": {"r²SCAN+rVV10": -10.1, "CCSD(T) on a cluster": -14.0, "HSE06-D3(BJ)": -12.4, "rev-vdW-DF2": -11.1, "RPBE": null, "ωB97M-V on a cluster": -12.2}, "spread_in_decades": 3.9}, {"celsius": 600, "log10_per_second": {"r²SCAN+rVV10": -1.9, "CCSD(T) on a cluster": null, "HSE06-D3(BJ)": null, "rev-vdW-DF2": null, "RPBE": null, "ωB97M-V on a cluster": null}}]}, {"of": "Backwards from the path's end over saddle 1.", "rates": [{"celsius": 25, "log10_per_second": {"r²SCAN+rVV10": -11.3, "CCSD(T) on a cluster": -16.0, "HSE06-D3(BJ)": -11.9, "rev-vdW-DF2": -10.6, "RPBE": -14.2, "ωB97M-V on a cluster": -12.8}, "spread_in_decades": 5.4}, {"celsius": 250, "log10_per_second": {"r²SCAN+rVV10": -1.3, "CCSD(T) on a cluster": -4.0, "HSE06-D3(BJ)": -1.6, "rev-vdW-DF2": -0.9, "RPBE": -2.9, "ωB97M-V on a cluster": -2.1}, "spread_in_decades": 3.1}, {"celsius": 600, "log10_per_second": {"r²SCAN+rVV10": 4.1, "CCSD(T) on a cluster": 2.4, "HSE06-D3(BJ)": 3.8, "rev-vdW-DF2": 4.3, "RPBE": 3.1, "ωB97M-V on a cluster": 3.6}, "spread_in_decades": 1.9}]}]}, "states": {"about": "All of these are r²SCAN+rVV10's, unless a key names another method. An atom's number is its place in the cell, and a bonded neighbour is any atom within about 1.3 times the sum of the covalent radii, which at a saddle can be a mere contact. Energies count from the surface before the step, with any arriving gas far away. An imaginary wavenumber is from DFT's curvature along a direction that the optimiser's model gave, so its size is roughly a lower limit. Stiff vibrations are the harmonic ones above 1300 cm⁻¹, of the atoms around the reacting bonds alone. A slab's gap and edges are those of the whole thin slab at its k-points, surface states and underside included, so they aren't the material's own. Where a molecule has no bound empty level, its LUMO is a state of its box. The dipole is the whole cell's, and is positive where its positive end is on top. Bader's charges are from VASP's smooth valence density, in basins that critic2 found, and in tests lay up to 0.23 e from those of our DFT code (about 6% of Si's, and 10% of H's). ", "in_order": [{"state": "the surface before the step", "is": "a minimum", "lengths_Å": {"Si85–O77": 1.61}, "bonded_neighbours_Å": {"O77": "Si85 1.61, Si70 1.61", "Si85": "F120 1.56, F133 1.57, O78 1.60, O77 1.61"}, "bader_charges_e": {"O77": -1.62, "Si85": 3.27}, "gap_eV": {"r²SCAN+rVV10": 6.57, "HSE06-D3(BJ)": 7.75}, "band_edges_from_the_vacuum_eV": {"r²SCAN+rVV10": {"highest_filled": -9.36, "lowest_empty": -2.79}, "HSE06-D3(BJ)": {"highest_filled": -10.33, "lowest_empty": -2.58}}, "dipole_e_Å": -0.83, "angles_deg": {"Si85–O77–Si70": 139}}, {"state": "the arriving gas", "is": "a molecule of COF₂", "lengths_Å": {"F136–C134": 1.32}, "stiff_vibrations_per_cm": [1967], "bonded_neighbours_Å": {"C134": "O135 1.17, F136 1.32, F137 1.32", "F136": "C134 1.32"}, "bader_charges_e": {"C134": 2.46, "F136": -0.65}, "homo_lumo_gap_eV": {"r²SCAN+rVV10": 7.49, "HSE06-D3(BJ)": 9.05}}, {"state": "the path's start", "is": "a minimum", "energy_eV": -0.3, "lengths_Å": {"Si85–F136": 4.52, "O77–C134": 4.67, "F136–C134": 1.31, "Si85–O77": 1.61}, "stiff_vibrations_per_cm": [1948], "bonded_neighbours_Å": {"O77": "Si85 1.61, Si70 1.62", "Si85": "F120 1.57, F133 1.57, O78 1.60, O77 1.61", "C134": "O135 1.18, F136 1.31, F137 1.31", "F136": "C134 1.31"}, "bader_charges_e": {"O77": -1.62, "Si85": 3.28, "C134": 2.46, "F136": -0.65, "sum over the atoms from the gas": 0.01}, "gap_eV": {"r²SCAN+rVV10": 6.5, "HSE06-D3(BJ)": 7.75}, "dipole_e_Å": -0.65}, {"state": "saddle 1", "is": "a saddle", "energy_eV": 1.85, "lengths_Å": {"Si85–F136": 3.49, "O77–C134": 2.05, "F136–C134": 1.28, "Si85–O77": 1.85}, "angles_deg": {"C134–F136–Si85": 33, "O77–Si85–F136": 51, "F136–C134–O77": 107, "Si85–O77–C134": 80}, "imaginary_wavenumber_per_cm": 210, "stiff_vibrations_per_cm": [1384, 1632], "bonded_neighbours_Å": {"O77": "Si70 1.65, Si85 1.85", "Si85": "F133 1.60, F120 1.61, O78 1.61, O135 1.77, O77 1.85", "C134": "O135 1.24, F137 1.28, F136 1.28", "F136": "C134 1.28"}, "bader_charges_e": {"O77": -1.49, "Si85": 3.29, "C134": 2.5, "F136": -0.64, "sum over the atoms from the gas": -0.11}, "gap_eV": {"r²SCAN+rVV10": 4.82, "HSE06-D3(BJ)": 6.13}, "dipole_e_Å": -0.5, "other_bonds_since_the_reactants": "Si85–O135 formed"}, {"state": "intermediate 1", "is": "a minimum", "energy_eV": 0.53, "lengths_Å": {"Si85–F136": 3.54, "O77–C134": 1.38, "F136–C134": 1.35, "Si85–O77": 2.93}, "other_bonds_since_the_reactants": "Si85–O135 formed"}, {"state": "saddle 2", "is": "a saddle", "energy_eV": 1.56, "lengths_Å": {"Si85–F136": 1.8, "O77–C134": 1.32, "F136–C134": 1.72, "Si85–O77": 3.12}, "angles_deg": {"C134–F136–Si85": 86, "O77–Si85–F136": 49, "F136–C134–O77": 102, "Si85–O77–C134": 46}, "imaginary_wavenumber_per_cm": 253, "stiff_vibrations_per_cm": [1312, 1485], "bonded_neighbours_Å": {"O77": "C134 1.32, Si70 1.66", "Si85": "F133 1.58, F120 1.59, F136 1.80, O78 1.62, O135 1.80, C134 2.41", "C134": "O135 1.28, O77 1.32, F137 1.31, F136 1.72, Si85 2.41", "F136": "C134 1.72, Si85 1.80"}, "bader_charges_e": {"O77": -1.39, "Si85": 3.29, "C134": 2.43, "F136": -0.7, "sum over the atoms from the gas": -0.27}, "gap_eV": {"r²SCAN+rVV10": 6.56, "HSE06-D3(BJ)": 7.74}, "dipole_e_Å": -0.94, "other_bonds_since_the_reactants": "Si85–O135 formed"}, {"state": "the path's end", "is": "a minimum", "energy_eV": 0.45, "lengths_Å": {"Si85–F136": 1.57, "O77–C134": 1.34, "F136–C134": 2.54, "Si85–O77": 3.51}, "stiff_vibrations_per_cm": [1876], "bonded_neighbours_Å": {"O77": "C134 1.34, Si70 1.65", "Si85": "F133 1.56, F120 1.57, F136 1.57, O78 1.61", "C134": "O135 1.19, O77 1.34, F137 1.32", "F136": "Si85 1.57"}, "bader_charges_e": {"O77": -1.38, "Si85": 3.28, "C134": 2.38, "F136": -0.83, "sum over the atoms from the gas": -0.28}, "gap_eV": {"r²SCAN+rVV10": 6.02, "HSE06-D3(BJ)": 7.26}, "dipole_e_Å": -0.94}]}, "structures": {"about": "Positions in Å of the reacting groups and the atoms that hold them, with the vacuum along +z. The minima and saddles are r²SCAN+rVV10's. The slab is periodic in its plane, so two bonded atoms may be printed a cell apart.", "the path's start": "Si70 -6.01 8.93 12.50; O77 -5.04 10.06 13.12; O78 -2.70 11.10 13.67; Si85 -3.88 10.18 14.23; F120 -4.46 10.78 15.56; F133 -3.31 8.76 14.60; C134 -6.19 11.90 17.26; O135 -6.61 12.64 16.45; F136 -5.19 12.15 18.08; F137 -6.63 10.69 17.51", "saddle 1": "Si70 -6.00 8.92 12.70; O77 -5.25 9.98 13.71; O78 -2.95 10.73 13.22; Si85 -3.53 9.80 14.39; F120 -2.19 9.76 15.28; F133 -3.66 8.21 14.23; C134 -5.60 10.40 15.68; O135 -4.36 10.44 15.81; F136 -6.27 11.49 15.72; F137 -6.29 9.38 16.04", "saddle 2": "Si70 -6.11 8.78 12.52; O77 -5.39 9.90 13.52; O78 -2.60 10.98 13.62; Si85 -2.86 10.63 15.18; F120 -2.48 11.93 16.03; F133 -1.71 9.71 15.76; C134 -4.99 9.61 14.74; O135 -3.83 9.14 14.97; F136 -4.57 11.16 15.34; F137 -5.95 9.29 15.58", "the path's end": "Si70 -6.08 8.75 12.46; O77 -5.16 9.68 13.46; O78 -2.65 11.26 13.89; Si85 -2.82 11.34 15.49; F120 -2.34 12.73 16.03; F133 -1.99 10.26 16.22; C134 -4.67 9.06 14.54; O135 -3.56 8.63 14.67; F136 -4.33 11.18 15.89; F137 -5.58 8.97 15.50"}, "notes_on_the_results": {"doubts": ["Its highest filled level lies at its back."]}, "run_times": ["search for the lowest product with the learned potential PET-MAD and D3(BJ) (137 atoms): 586 s on 16 vCPUs (AMD EPYC).", "search for the step's paths with the learned potential PET-MAD and D3(BJ) (137 atoms): 2,604 s on 16 vCPUs (AMD EPYC).", "starts for a second search with the learned potential PET-MAD and D3(BJ) (137 atoms): 457 s on 8 vCPUs (Intel Xeon).", "searches for saddles and their ends with a learned potential, and not DFT (137 atoms): 53 s on one shared H100.", "single points on a second search's paths with the learned potential PET-MAD and D3(BJ) (137 atoms): 47 s on 4 vCPUs (AMD EPYC).", "first guesses at the step's saddles with the learned potential PET-MAD and D3(BJ) (137 atoms): 604 s on 16 vCPUs (AMD EPYC).", "relaxations with a learned potential, and not DFT (137 atoms): 22 s on one shared H100.", "checks of the proposed structures with the learned potential PET-MAD and D3(BJ) (137 atoms): 21 s on 8 vCPUs (AMD EPYC).", "single points of a molecule or a capped cluster in HSE06-D3(BJ), ωB97M-V, r²SCAN+rVV10, in a triple-zeta basis, in PySCF, 6 runs (4 to 14 atoms): 21 to 138 s each on 8 vCPUs (AMD EPYC).", "CCSD(T) of a molecule or a capped cluster in a triple-zeta basis, with MP2 in a quadruple-zeta one, in PySCF, 2 runs (4 to 10 atoms): 21 to 141 s each on 8 vCPUs (AMD EPYC).", "CCSD(T) of a molecule or a capped cluster in a triple-zeta basis, with MP2 in a quadruple-zeta one, in PySCF, 4 runs (14 atoms): 754 to 1,132 s each on 16 vCPUs (AMD EPYC, Intel Xeon)."]}